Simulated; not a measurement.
{"formula": "Rb3MnCl5", "space_group": "I4/mcm", "property": "effective masses", "method": {"name": "r²SCAN+U+rVV10 without spin–orbit coupling or phonons, as the bare bands' conductivity masses, averaged over each edge's carriers at 300 K", "program": "The DFT code and BoltzTraP2 26.3.1"}, "notes": ["A carrier's mass is the harmonic mean over directions.", "The distance to the next band is the least at one k-point, among the states within 0.1 eV of the edge.", "Spin–orbit coupling splits a degenerate valence top, and can make the holes' density-of-states mass lighter.", "The moments are held in their order, which a real crystal may have lost at 300 K. Another order, even of nearly the same energy, can halve or double a heavy mass.", "These masses can depend strongly on the U, and with the same U two codes differed by a quarter in one of our tests. Real carriers in such a crystal may hop as small polarons, which are left out.", "The remaining notes are on the crystal's structure and ground state.", "In our tests on five chlorides and bromides, the gap in r²SCAN with a U was up to 1.5 eV too narrow.", "r²SCAN+U+rVV10 can choose the wrong magnetic order, or give one to a crystal that really has none."], "caution": "Some of these results are doubtful; see the notes after them.", "values": {"electron_mass_mₑ": 25, "electron_masses_by_direction_mₑ": {"in the ab plane": 26, "along c": 25}, "electron_density_of_states_mass_mₑ": 5.6, "effective_density_of_conduction_states_at_300_K_per_cm3": 3.3e+20, "conduction_bottom_at": "Γ", "distance_to_the_next_conduction_band_of_its_spin_eV": 0.02, "hole_mass_mₑ": 15, "hole_masses_by_direction_mₑ": {"in the ab plane": 15, "along c": 16}, "hole_density_of_states_mass_mₑ": 15, "effective_density_of_valence_states_at_300_K_per_cm3": 1.4e+21, "valence_top_at": "Γ", "distance_to_the_next_valence_band_of_its_spin_eV": 0.0}, "structure": {"cell": {"a": 8.614, "c": 14.517}, "sites": [["Rb", "4a", 0, 0, 0.25], ["Rb", "8h", 0.1569, 0.6569, 0], ["Mn", "4b", 0, 0.5, 0.25], ["Cl", "4c", 0, 0, 0], ["Cl", "16l", 0.1521, 0.6521, 0.3493]], "relaxed_in": "r²SCAN+U+rVV10 (U = 1.7 eV on Mn)", "starting_structure": "a calculated one from the Alexandria database"}, "ground_state": {"method": "r²SCAN+U+rVV10", "program": "dft", "energy_above_hull_meV_per_atom": 19, "magnetic_order": "antiferromagnetic"}, "notes_on_the_results": {"notes": ["Two bands of one spin meet at the valence top, to within 5 meV."], "on_the_method": {"known_error": "We have no test on magnets or on bands as narrow as its electrons' and holes', whose masses depend strongly on the functional and the U, and whose real carriers often hop as small polarons."}}, "run_times": {"this_property": ["r²SCAN+U+rVV10 single point with band energies, 5 runs (18 atoms, 75 k-points, spin-polarised): from 40 s (bands at 18 k-points) to 3.4 min (bands at 320 k-points) on 16 vCPUs, summing to 9.1 min.", "BoltzTraP2, band interpolation and Boltzmann transport (18 atoms, 30 bands, 176 irreducible k-points): 8 s on 4 vCPUs (Intel Xeon).", "Together these used 2.4 vCPU-hours."]}}